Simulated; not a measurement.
{"formula": "C19H15F3N2", "space_group": "P-1", "property": "relaxed structure and formation energy", "method": {"name": "r²SCAN+rVV10", "program": "dft", "known_error": "On molecular and organic crystals with hydrogen in our tests, none with a Hubbard U, it put 14 formation energies 0.1 eV per atom below their measured enthalpies, and made volumes 5% too small, on average. Its competing phases and elements may have used any of our builds. Put on one zero, their energies agreed within 0.13 meV per atom in nine of ten, but about one magnetic run in fifty ended in another state."}, "notes": ["The hull is built from a list of measured and predicted phases of these elements, in the same method. Most of those were relaxed by a learned potential and then loosely by DFT, which in a few left the potential's cell as it was.", "The formation energy leaves out zero-point energy, which matters with so much hydrogen.", "The cohesive energy is relative to free atoms, and not to free molecules.", "An organic compound can lie far above the hull and still keep, since its bonds change only over high barriers.", "The groups are judged by their atoms' distances, and leave out bonds to metals.", "A label such as C1 counts that element's sites, in the structure's order.", "The formation energy is relative to graphite, H₂ molecules, N₂ molecules and F₂ molecules.", "Our list of phases has no other structure of this formula, so none was compared.", "In a crystal of molecules, the gap in r²SCAN+rVV10 was typically 35 to 45% narrower than by G₀W₀ in our tests."], "structure": {"cell": {"a": 5.891, "b": 9.116, "c": 14.785, "alpha": 107.93, "beta": 90.91, "gamma": 90.42}, "sites": [["C", "2i", -0.0144, 0.4085, 0.2736], ["C", "2i", 0.0197, 0.1443, 0.9405], ["C", "2i", 0.0661, 0.4475, 0.7253], ["C", "2i", 0.064, 0.3558, 0.8694], ["C", "2i", 0.08, 0.6016, 0.2066], ["C", "2i", 0.1248, 0.6771, 0.6682], ["C", "2i", 0.1728, 0.3489, 0.2096], ["C", "2i", 0.229, 0.7485, 0.2404], ["C", "2i", 0.231, 0.4634, 0.1684], ["C", "2i", 0.2804, 0.0624, 0.6015], ["C", "2i", 0.2835, 0.1365, 0.532], ["C", "2i", 0.2898, 0.2107, 0.1868], ["C", "2i", 0.3881, 0.7151, 0.3907], ["C", "2i", 0.3906, 0.7884, 0.3202], ["C", "2i", 0.4079, 0.4431, 0.1057], ["C", "2i", 0.4406, 0.0994, 0.6746], ["C", "2i", 0.4496, 0.2475, 0.5362], ["C", "2i", 0.465, 0.1897, 0.1219], ["C", "2i", 0.4755, 0.6959, 0.9182], ["H", "2i", 0.1107, 0.9316, 0.0464], ["H", "2i", 0.1124, 0.4551, 0.9299], ["H", "2i", 0.1005, 0.2103, 1.0076], ["H", "2i", 0.1478, 0.0732, 0.894], ["H", "2i", 0.199, 0.3769, 0.6851], ["H", "2i", 0.1529, 0.975, 0.5988], ["H", "2i", 0.1587, 0.1073, 0.4746], ["H", "2i", 0.218, 0.2956, 0.8369], ["H", "2i", 0.2476, 0.1205, 0.2175], ["H", "2i", 0.2595, 0.6287, 0.3886], ["H", "2i", 0.339, 0.7146, 0.9687], ["H", "2i", 0.4371, 0.0427, 0.729], ["H", "2i", 0.4545, 0.5342, 0.0762], ["H", "2i", 0.4531, 0.3054, 0.4824], ["H", "2i", 0.4433, 0.918, 0.8973], ["N", "2i", 0.0869, 0.7507, 0.1029], ["N", "2i", 0.2263, 0.8233, 0.1791], ["F", "2i", 0.0115, 0.3161, 0.4052], ["F", "2i", 0.1717, 0.825, 0.7195], ["F", "2i", 0.3197, 0.6131, 0.6306]], "relaxed_in": "r²SCAN+rVV10", "before_relaxation": {"source": "a measured one from the Crystallography Open Database", "space_group": "P-1", "cell": {"a": 5.947, "b": 9.259, "c": 15.229, "alpha": 107.11, "beta": 91.03, "gamma": 90.37}, "sites": [["C", "2i", 0.005, 0.4053, 0.2721], ["C", "2i", 0.0265, 0.1469, 0.9326], ["C", "2i", 0.0469, 0.4538, 0.726], ["C", "2i", 0.054, 0.3594, 0.8658], ["C", "2i", 0.0927, 0.5974, 0.2064], ["C", "2i", 0.098, 0.6802, 0.6703], ["C", "2i", 0.1865, 0.3475, 0.2079], ["C", "2i", 0.2365, 0.7432, 0.2396], ["C", "2i", 0.2416, 0.4617, 0.168], ["C", "2i", 0.2822, 0.0692, 0.6053], ["C", "2i", 0.2869, 0.1402, 0.5372], ["C", "2i", 0.3017, 0.2112, 0.183], ["C", "2i", 0.3938, 0.7124, 0.3873], ["C", "2i", 0.3962, 0.7836, 0.318], ["C", "2i", 0.4109, 0.4424, 0.1054], ["C", "2i", 0.4382, 0.1059, 0.6766], ["C", "2i", 0.4487, 0.2494, 0.5412], ["C", "2i", 0.4697, 0.1931, 0.1189], ["C", "2i", 0.4754, 0.6944, 0.9197], ["H", "2i", 0.0811, 0.9241, 0.0558], ["H", "2i", 0.0913, 0.4481, 0.9179], ["H", "2i", 0.1017, 0.2022, 0.9898], ["H", "2i", 0.1369, 0.0923, 0.8895], ["H", "2i", 0.1553, 0.3945, 0.688], ["H", "2i", 0.1715, 0.9952, 0.603], ["H", "2i", 0.1806, 0.1143, 0.4886], ["H", "2i", 0.1935, 0.3116, 0.8391], ["H", "2i", 0.2663, 0.1338, 0.209], ["H", "2i", 0.2842, 0.6379, 0.3853], ["H", "2i", 0.3608, 0.71, 0.9631], ["H", "2i", 0.4335, 0.056, 0.7221], ["H", "2i", 0.4493, 0.5201, 0.08], ["H", "2i", 0.4522, 0.2982, 0.4952], ["H", "2i", 0.4516, 0.8983, 0.8987], ["N", "2i", 0.0903, 0.7476, 0.1061], ["N", "2i", 0.2287, 0.8208, 0.1818], ["F", "2i", 0.0435, 0.3009, 0.3931], ["F", "2i", 0.1642, 0.819, 0.7192], ["F", "2i", 0.2797, 0.6152, 0.6275]]}}, "values": {"formation_energy_eV_per_atom": -0.152, "energy_above_hull_meV_per_atom": 289, "cohesive_energy_eV_per_atom": 5.12, "band_gap_eV": 2.71, "gap_is_direct": false, "least_direct_gap_eV": 2.75, "density_g_per_cm3": 1.44, "volume_Å3_per_atom": 9.68, "magnetic_order": "none", "covalent_groups_of_non_metals_per_formula_unit": {"C19H15F3N2": 1}, "dimensions_of_bonding": 0, "is_polar": false, "nearest_neighbours_Å": {"C–H": 1.08, "C–N": 1.29, "C–C": 1.34, "C–F": 1.34, "N–N": 1.37}, "neighbours": {"C1, C7, C9 and C14": "3 C at 1.34 to 1.51 Å", "C2": "3 H (2 at 1.09 and 1 at 1.10 Å) and 1 N at 1.45 Å", "C3, C10, C11, C12, C13, C15, C16, C17, C18 and C19": "1 H at 1.08 Å and 2 C at 1.34 to 1.50 Å (C–C–C 110 to 121°)", "C4": "2 H at 1.09 and 1.10 Å (109° apart), 1 N at 1.47 Å and 1 C at 1.54 Å (N–C–C 102°)", "C5": "4 C (1 at 1.50, 1 at 1.51 and 2 at 1.54 Å)", "C6": "3 F (1 at 1.34, 1 at 1.35 and 1 at 1.36 Å) and 1 C at 1.48 Å", "C8": "1 N at 1.29 Å and 2 C at 1.46 and 1.54 Å", "H1, H2, H3, H4, H5, H6, H7, H8, H9, H10, H11, H12, H13, H14 and H15": "1 C at 1.08 to 1.10 Å", "N1": "1 N at 1.37 Å and 2 C at 1.45 and 1.47 Å", "N2": "1 C at 1.29 Å and 1 N at 1.37 Å (C–N–N 111°)", "F1, F2 and F3": "1 C at 1.34 to 1.36 Å"}, "lowest_mixture_of_other_formulas": [{"formula": "C", "share_of_atoms": 0.449}, {"formula": "NH4HF2", "space_group": "Pmna", "share_of_atoms": 0.205, "formation_energy_eV_per_atom": -1.183, "structure_is_from": "the Materials Project"}, {"formula": "CH4", "space_group": "I-43m", "share_of_atoms": 0.192, "formation_energy_eV_per_atom": -0.258, "structure_is_from": "the Materials Project"}, {"formula": "NH4F", "space_group": "P-43m", "share_of_atoms": 0.154, "formation_energy_eV_per_atom": -0.962, "structure_is_from": "our own calculations"}], "energy_above_that_mixture_meV_per_atom": 289}, "measured": ["Measured at 223 K: a = 5.947 Å, b = 9.259 Å, c = 15.229 Å, α = 107.11°, β = 91.03° and γ = 90.37° (Journal of Organic Chemistry, 2009; COD 4024578). The relaxed volume is 5.7% smaller. In the measured cell, the relaxed fractional coordinates put the farthest atom 0.30 Å from its measured place."], "notes_on_the_results": {"notes": ["DFT reaches this structure both by itself and after a learned potential has taken the relaxation's first steps. No distortion of lower symmetry was looked for, except any that an order of spins or orbitals brings, so the crystal may be unstable against one.", "Its volume ends 6% smaller than in the measured structure from which it began. The calculation leaves out thermal and zero-point expansion.", "The strongest bonds, judged by their lengths, form separate C₁₉H₁₅N₂F₃ groups, and the shortest contact between those is H–H at 2.13 Å. Between atoms other than H it is C–F at 3.18 Å.", "The NH₄F in the mixture lies 11 meV per atom below a measured form, which is in space group P6_3mc (COD 2107259).", "No moments survive from a start with parallel spins.", "The band gap is indirect, from the zone-boundary point k = (0.5, 0, −0.5) to Γ. The least direct gap lies at the zone-boundary point k = (0.5, 0, −0.5). Here k is in the reciprocal axes of the conventional cell."]}, "run_times": {"relaxation_and_ground_state": ["The learned potential PET-MAD, first guess at the structure, which DFT may not use (78 atoms): 65 s on 4 vCPUs (AMD EPYC).", "r²SCAN+rVV10 single point, 2 runs (78 atoms, 18 k-points, spin-polarised): 15 to 49 s each on 16 vCPUs.", "r²SCAN+rVV10 relaxation, 4 runs (78 atoms): from 29 s (18 k-points, 2 steps) to 77 s (64 k-points, 2 steps) on 16 vCPUs (Intel Xeon), summing to 3.8 min.", "r²SCAN+rVV10 single point with band energies, 3 runs (78 atoms, 18 k-points): from 10 s (bands at 15 k-points) to 24 s (bands at 88 k-points) on 16 vCPUs (AMD EPYC), summing to 50 s.", "Together these used 95 vCPU-minutes."]}}